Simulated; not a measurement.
{"subject": "Diffusion of one W adatom on bare monoclinic ZrO₂(-111)", "series": ["Adatoms on bare monoclinic ZrO₂(-111), in which the adatom changes", "W adatoms on bare faces of compounds and semiconductors, in which the substrate changes"], "substrate": "The cell has Zr₃₆O₇₂ and one adatom, in 11.97 × 12.18 Å at 114°, and is 24.3 Å high. The slab was cut from the bulk crystal, with 3 trilayers, of which the lowest is held. Its back is bare. Its lattice constants are r²SCAN+rVV10's. The clean slab was relaxed in each semilocal method, also from one random shake, which found nothing lower by over 0.02 eV.", "method": {"r²SCAN+rVV10": "Plane-wave PAW in the DFT code, with a cutoff of 570 eV (the middle of a smooth one), 2 × 2 k-points centred on Γ, Gaussian smearing of 0.01 eV extrapolated to zero, and a dipole correction. Spin is collinear, with a free moment. Each site and saddle is converged to 0.03 eV/Å on DFT's own forces, and each saddle's DFT curvature along its path is negative or nearly zero, unless a doubt says otherwise. Forces had an SCF tolerance of 1e-6 eV an atom, which is looser than the default. Each energy had the default, and the program's search for lower electronic states.", "rev-vdW-DF2": "Converged in the same way in the same cell, with a cutoff of 510 eV. r²SCAN+rVV10's points didn't give its barriers, so it had a search of its own, from those paths.", "PBEsol": "Converged in the same way in the same cell, with a cutoff of 510 eV. r²SCAN+rVV10's points didn't give its barriers, so it had a search of its own, from those paths.", "HSE06+D3(BJ)": "Single points on r²SCAN+rVV10's structures, at 510 eV, with the search for lower electronic states. D3 has its published weights, under which its coefficients can jump along a path, so the barriers are HSE06's without it. Only each route's highest saddle was repeated.", "search": "The learned potential PET-MAD-S v1.6.0, corrected to this case's 394 r²SCAN+rVV10 points, proposed the structures. From 30 unlike places it found 13 sites and traced 28 paths between sites. Exchange with the surface's atoms isn't covered. Every energy here is DFT's, but which sites a saddle joins, and the stability of each point in other directions, rest on that corrected potential. Routes that stop at a minimum beneath the surface weren't sought.", "left_out": "The energies have no zero-point or thermal part, and no spin–orbit coupling. The cell is neutral, and the surface has no defects but those named."}, "known_errors": ["Against 87 measured barriers on flat faces, mostly of metals, r²SCAN+rVV10's median error is 26% (0.08 eV), more often too high than too low, which misses our mark of 20%. Between cases that share an adatom or a substrate and differ by over 0.1 eV, it has the right order in 169 of 186 pairs, with a mean error of 47% of the mean difference. The measurements have errors too, and those of different laboratories sometimes differ severalfold. Only 9 of them aren't on metals (Ge(001), Si(001), TiO2(110), graphene), and there the median error is 31% (0.09 eV), or 26% in PBEsol.", "Against 26 measured adsorption energies of metal atoms, nearly all on metals, r²SCAN+rVV10's median error is 26% (0.53 eV; always guessing the measured median gives 15%), and it binds too strongly in 21. That misses our mark of 10%.", "A harder search from other starts, begun on another potential, was made for 19 random cases of this sort (4 slower ones, on the less symmetric faces above all, had not ended, and may do worse). It changed 1 of 18 barriers by over 0.03 eV (+0.12 eV), and 3 more had a value in only one of the searches. Rearranged structures are only met by chance, and it met one over 0.1 eV below the usual search's lowest in 4 of those cases. In one its lowest site was 0.1 eV (3%) lower.", "Thicker or wider slabs of this sort weren't tried with an adatom."], "meanings": "An adsorption energy is from the clean slab and the free atom, and is negative where the atom binds. A barrier for hopping is the highest saddle on the lowest route that was found from the adatom's lowest site to a copy of it, less that site's energy. A structure counts as rearranged, and not as a site, if an atom of the slab has left its place, or if the adatom lies over 2 Å below where it would touch the slab from above (by covalent radii).", "doubts": ["Some of these results are doubtful; see the notes after them."], "energies_eV": {"adsorption energy": {"r²SCAN+rVV10": -2.535, "rev-vdW-DF2": -3.335, "PBEsol": -3.565, "HSE06+D3(BJ)": -2.546}, "adsorption energy in the rearranged structure": {"r²SCAN+rVV10": -4.187}}, "not_found": ["r²SCAN+rVV10 has no barrier for hopping in the easiest direction, as it didn't converge on a saddle at the top of the path.", "rev-vdW-DF2 has no barrier for hopping in the easiest direction, as its search ended with no route whose site and highest saddle it had both matched to converged ones.", "PBEsol has no barrier for hopping in the easiest direction, as its search ended with no route whose site and highest saddle it had both matched to converged ones.", "r²SCAN+rVV10 has no barrier for hopping in any other direction, as it didn't converge on a saddle at the top of the path."], "agreement_between_methods": ["The adsorption energy spans 1.030 eV among these 4 methods, or 34% of their mean size.", "They agree on the sign of each energy that more than one of them gives."], "sites_and_saddles_in_r²SCAN+rVV10": {"lowest site": {"nearest_neighbours_A": "1 O at 1.77, 1 O at 1.97, 1 Zr at 2.66, 1 Zr at 2.73", "height_over_the_clean_slab's_outermost_atom_A": 0.8, "most_displaced_atom_of_the_slab": "O, by 1.38 Å, with its neighbours 1 W at 1.77, 1 Zr at 2.20 Å", "adatom's_Bader_charge_e": 0.53, "adatom's_Hirshfeld_moment_muB": 0.0, "highest_filled_and_lowest_empty_level_at_the_sampled_k_points_from_the_vacuum_eV": {"r²SCAN+rVV10": [-4.44, -2.9], "HSE06+D3(BJ)": [-4.76, -2.5]}, "atoms_around_the_adatom_A": "W 0.00 0.00 0.00; O 0.40 -1.72 0.16; O -0.37 1.57 -1.13; Zr -2.02 -0.12 -1.73; Zr 0.77 -1.68 -2.00; Zr 1.46 2.05 -2.18; O 1.90 0.09 -2.80; O -0.84 -0.83 -3.22; O 2.77 -1.92 -1.29; O -2.93 1.81 -1.38; O -3.04 -1.94 -1.37; O -0.42 -3.43 -1.93; O 3.32 1.72 -1.33"}, "other site 1": {"energy_over_the_lowest_site_eV": 0.105, "nearest_neighbours_A": "1 O at 1.92, 1 O at 2.07, 1 Zr at 2.76, 1 Zr at 2.82, 1 O at 2.94, 1 Zr at 3.06", "height_over_the_clean_slab's_outermost_atom_A": 0.5, "most_displaced_atom_of_the_slab": "O, by 0.44 Å", "adatom's_Bader_charge_e": 0.46, "adatom's_Hirshfeld_moment_muB": 1.58, "cell's_moment_muB": 2.0, "highest_filled_and_lowest_empty_level_at_the_sampled_k_points_from_the_vacuum_eV": {"r²SCAN+rVV10": [-4.24, -3.21]}, "atoms_around_the_adatom_A": "W 0.00 0.00 0.00; O 0.09 1.88 -0.35; O -0.09 -0.25 -2.06; Zr -2.07 -0.89 -1.59; Zr 1.41 1.30 -2.06; O -0.69 -2.57 -1.25; Zr 1.22 -2.09 -1.87; O -2.66 1.30 -1.01; O 3.19 1.30 -0.97; O 2.45 -0.52 -2.66; Zr -1.43 3.07 -1.44; O -0.37 2.39 -2.96; O -3.22 -2.51 -0.94"}, "other site 2": {"energy_over_the_lowest_site_eV": 0.262, "nearest_neighbours_A": "1 O at 1.91, 1 O at 2.09, 1 Zr at 2.74, 1 Zr at 2.87", "height_over_the_clean_slab's_outermost_atom_A": 0.77, "most_displaced_atom_of_the_slab": "O, by 0.30 Å", "adatom's_Bader_charge_e": 0.43, "adatom's_Hirshfeld_moment_muB": 1.57, "cell's_moment_muB": 2.0, "highest_filled_and_lowest_empty_level_at_the_sampled_k_points_from_the_vacuum_eV": {"r²SCAN+rVV10": [-4.14, -3.04]}, "atoms_around_the_adatom_A": "W 0.00 0.00 0.00; O -0.04 -1.79 -0.66; O -0.48 0.53 -1.97; Zr -1.86 -1.09 -1.69; Zr 1.54 1.17 -2.13; O -2.90 0.87 -1.26; O 1.93 -0.85 -2.72; Zr -1.69 2.42 -1.92; O 0.34 2.96 -1.88; Zr 0.96 -2.80 -2.28; O 3.50 0.75 -1.37; O -0.81 -1.97 -3.21; O 2.78 -2.85 -1.22"}, "rearranged structure": {"energy_over_the_lowest_site_eV": -1.653, "nearest_neighbours_A": "1 O at 1.83, 1 O at 1.92, 1 Zr at 2.64, 1 Zr at 2.91", "height_over_the_clean_slab's_outermost_atom_A": 0.59, "most_displaced_atom_of_the_slab": "O, by 1.69 Å, with its neighbours 1 W at 1.83, 1 Zr at 2.08 Å", "adatom's_Bader_charge_e": 0.53, "adatom's_Hirshfeld_moment_muB": 0.0, "highest_filled_and_lowest_empty_level_at_the_sampled_k_points_from_the_vacuum_eV": {"r²SCAN+rVV10": [-4.63, -2.9]}, "atoms_around_the_adatom_A": "W 0.00 0.00 0.00; O -1.82 0.09 0.09; O 1.76 0.59 -0.51; Zr 0.48 1.97 -1.69; Zr -0.02 -2.35 -1.70; Zr -2.60 0.27 -1.83; O 2.00 -1.70 -1.88; O -1.36 1.80 -2.69; O -2.04 -1.70 -2.43; O 1.60 1.03 -3.12; Zr 3.19 -0.05 -2.11; O -0.61 3.75 -1.10"}}, "in_the_other_searches": {"rev-vdW-DF2": {"lowest site": {"nearest_neighbours_A": "1 O at 1.77, 1 O at 1.97, 1 Zr at 2.68, 1 Zr at 2.73", "size_of_the_adatom's_moment_muB": 0.0}}, "PBEsol": {"lowest site": {"nearest_neighbours_A": "1 O at 1.77, 1 O at 1.95, 1 Zr at 2.67, 1 Zr at 2.73", "size_of_the_adatom's_moment_muB": 0.0}}}, "clean_surface": {"band_edges_on_a_Γ_centred_2x2_mesh_from_the_vacuum_eV": {"r²SCAN+rVV10": [-6.85, -2.73], "HSE06+D3(BJ)": [-7.54, -2.34]}, "the_same_at_the_k_points_of_the_adatom's_runs,_which_can_miss_the_edges": {"r²SCAN+rVV10": [-6.85, -2.73], "HSE06+D3(BJ)": [-7.54, -2.34]}}, "free_atom": {"moment_muB": {"r²SCAN+rVV10": 6.0, "rev-vdW-DF2": 6.0, "PBEsol": 6.0, "HSE06+D3(BJ)": 6.0}, "note": "Each is that method's lowest state, while the real atom has 4 unpaired electrons (by ASE's table)."}, "notes_on_the_results": {"doubts": ["r²SCAN+rVV10 converged on a lower minimum than the one given, which the search's last paths don't include, so it may have missed a lower site.", "The search met a structure in which the atom has gone beneath the surface, or displaced or reacted with its atoms, and which is 1.65 eV lower in r²SCAN+rVV10, 1.52 eV lower in rev-vdW-DF2 and 1.54 eV lower in PBEsol. So any barriers are those of a metastable adatom, and the barrier to that structure, which wasn't calculated, may be lower.", "In r²SCAN+rVV10 a path between sites that is lower than the hop leads down into a rearranged structure, on the corrected potential. It wasn't counted as a hop, so the atom may well sink or react before it hops, and no rates are given."]}, "run_times": ["r²SCAN+rVV10 relaxation of a clean slab (108 atoms): 218 s on 16 vCPUs (AMD EPYC).", "search for sites and paths on the learned potential PET-MAD-S v1.6.0 (109 atoms): 779 s on 16 vCPUs (Intel Xeon).", "r²SCAN+rVV10 single points that steer the search in the DFT code, 30 runs (109 atoms): 298 to 2,446 s each on 16 vCPUs (AMD EPYC, AMD EPYC 9755, Intel Xeon, Intel Xeon 6975P-C, Intel Xeon Platinum 8259CL).", "search for sites and paths on the learned potential PET-MAD-S v1.6.0, corrected to the DFT points so far, 18 runs (109 atoms): 1,500 to 16,781 s each on 16 vCPUs (AMD EPYC, Intel Xeon).", "r²SCAN+rVV10 points that settle a minimum, and its search for lower states, in the DFT code, 4 runs (109 atoms): 1,026 to 2,198 s each on 16 vCPUs (AMD EPYC, Intel Xeon).", "r²SCAN+rVV10 points that settle a saddle, and its search for lower states, in the DFT code, 7 runs (109 atoms): 728 to 5,060 s each on 16 vCPUs (AMD EPYC, Intel Xeon).", "r²SCAN+rVV10 points that settle a saddle, and its search for lower states, in the DFT code, 22 runs (109 atoms): 58 to 396 s each on one H100.", "r²SCAN+rVV10 single points that steer the search in the DFT code, 16 runs (109 atoms): 18 to 49 s each on one H100.", "r²SCAN+rVV10 points that settle a minimum, and its search for lower states, in the DFT code, 5 runs (109 atoms): 77 to 163 s each on one H100.", "r²SCAN+rVV10 single point of a clean slab, with the search for lower states, in the DFT code (108 atoms): 150 s on 16 vCPUs (AMD EPYC).", "r²SCAN+rVV10 states of a free atom in the DFT code (1 atoms): 43 s on 8 vCPUs (AMD EPYC).", "r²SCAN+rVV10 single point of a clean slab, for its band edges, in the DFT code (108 atoms): 8 s on one H200.", "rev-vdW-DF2 relaxation of a clean slab, 2 runs (108 atoms): 67 to 206 s each on 16 vCPUs (AMD EPYC).", "rev-vdW-DF2 single point of a clean slab, with the search for lower states, in the DFT code (108 atoms): 173 s on 16 vCPUs (AMD EPYC).", "rev-vdW-DF2 states of a free atom in the DFT code (1 atoms): 27 s on 8 vCPUs (AMD EPYC).", "rev-vdW-DF2 points that settle a minimum, and its search for lower states, in the DFT code, 2 runs (109 atoms): 37 to 40 s each on one H100.", "rev-vdW-DF2 single points that steer the search in the DFT code, 23 runs (109 atoms): 14 to 38 s each on one H100.", "rev-vdW-DF2 points that settle a saddle, and its search for lower states, in the DFT code, 5 runs (109 atoms): 47 to 148 s each on one H100.", "PBEsol relaxation of a clean slab, 2 runs (108 atoms): 64 to 181 s each on 16 vCPUs (AMD EPYC).", "PBEsol single point of a clean slab, with the search for lower states, in the DFT code (108 atoms): 227 s on 16 vCPUs (Intel Xeon).", "PBEsol states of a free atom in the DFT code (1 atoms): 14 s on 8 vCPUs (AMD EPYC).", "PBEsol points that settle a minimum, and its search for lower states, in the DFT code, 3 runs (109 atoms): 38 to 75 s each on one H100.", "PBEsol single points that steer the search in the DFT code, 24 runs (109 atoms): 13 to 28 s each on one H100.", "PBEsol points that settle a saddle, and its search for lower states, in the DFT code, 8 runs (109 atoms): 40 to 228 s each on one H100.", "HSE06+D3(BJ) single point of a clean slab, with the search for lower states, in the DFT code (108 atoms): 49 s on one H200.", "HSE06+D3(BJ) states of a free atom in the DFT code (1 atoms): 36 s on 8 vCPUs (AMD EPYC).", "HSE06+D3(BJ) single point of a clean slab, for its band edges, in the DFT code (108 atoms): 12 s on one H200.", "HSE06+D3(BJ) single points, with the search for lower states, in the DFT code (109 atoms): 69 s on one H100."]}